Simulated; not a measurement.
{"formula": "TiCu", "space_group": "P4/nmm", "property": "electric field gradients and quadrupole couplings", "method": {"name": "r²SCAN", "program": "dft", "known_error": "In our tests on 74 crystals, 83 quadrupole couplings of various elements lay typically 10% from the measured ones, and within 25% four times in five, though small ones can be far off."}, "notes": ["The gradients are for atoms at rest. Vzz is the tensor's principal value of largest size. A coupling is the size of eQVzz/h, for the isotope's tabulated quadrupole moment Q (Stone, IAEA, INDC(NDS)-0833, 2021)."], "caution": "Some of these results are doubtful; see the notes after them.", "structure": {"origin_choice": 2, "cell": {"a": 3.1, "c": 5.868}, "sites": [["Ti", "2c", 0.25, 0.25, 0.1459], ["Cu", "2c", 0.25, 0.25, 0.6092]], "relaxed_in": "r²SCAN", "starting_structure": "a measured one from the Crystallography Open Database"}, "values": {"sites": {"Ti": {"Vzz_1e21_V_per_m2": 2.53, "asymmetry": 0.0, "isotope": "49Ti", "quadrupole_coupling_size_MHz": 15.1, "highest_NQR_line_MHz": 3.24}, "Cu": {"Vzz_1e21_V_per_m2": -0.99, "asymmetry": 0.0, "Vzz_axis": "along c (towards a neighbouring Ti)", "isotope": "63Cu", "quadrupole_coupling_size_MHz": 5.27, "highest_NQR_line_MHz": 2.64}}}, "ground_state": {"method": "r²SCAN", "program": "dft", "energy_above_hull_meV_per_atom": 0, "magnetic_order": "none"}, "notes_on_the_results": {"notes": ["By Löwdin's projections, Cu's d orbitals hold 9.69 electrons, and dxy + dx²−y² − (dxz + dyz)/2 − dz² is +0.02, with z along the axis of Vzz. These counts move charge from anions to cations, so they compare only between sites with like neighbours, and to about 0.03 electron. A positive imbalance makes Vzz more positive, but uneven p orbitals, which aren't counted, often outweigh it.", "At Ti, a coarser mesh of k-points may change the gradient by up to a quarter, or by 0.04 × 10²¹ V/m² where it is small.", "The remaining notes are on the crystal's structure and ground state.", "Learned potentials relaxed some other structures of this formula and put them higher, and DFT didn't calculate them, so one may still be lower."]}, "run_times": {"this_property": ["r²SCAN single point with electric field gradients (4 atoms, 17,576 k-points): 15 s on 16 vCPUs (AMD EPYC).", "r²SCAN single point with electric field gradients (4 atoms, 6,760 k-points): 25 s on 4 vCPUs (Intel Xeon).", "r²SCAN single point (4 atoms, 3,600 k-points): 22 s on 4 vCPUs (Intel Xeon).", "Together these used 7.1 vCPU-minutes."]}}